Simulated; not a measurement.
{"material": "amorphous Nb₅₉Ti₂₄Ta₁₁Ba₆ oxide", "family": "optical oxide films and glasses", "design": {"base": "Nb", "second": "Ti", "second_percent": 24, "third": "Ta", "third_percent": 11, "fourth": "Ba", "fourth_percent": 6}, "nominal_atomic_percent": {"Ba": 1.82, "Nb": 17.93, "O": 69.6, "Ta": 3.34, "Ti": 7.29}, "method": "One cell of this glass, which learned potentials quenched from the melt and DFT then relaxed. One cell's values scatter about the glass's. Springs kept the hot anions from pairing. So fast a quench leaves more disorder than a real glass has, and the composition may really crystallise or unmix. VASP then calculated the cells in r²SCAN+rVV10 at one k-point, without spin. A cell counts as relaxed if no force is over 0.15 eV/Å. A learned potential proposes how the ions follow a strain or a field, and directions in which it slides are pinned. That can leave one cell's modulus a fifth too high. The moduli are Voigt's averages, an upper bound. Neighbours are counted within 1.32 times the cation's usual distance to its three nearest anions, and their means are over the cations. The mean bond length averages each kind of bond's median. The formation energy is from the elements' crystals and molecules, whose runs had their own cutoff and k-meshes, with no correction. The electrons' responses are plain r²SCAN's. The spectrum is of independent electrons on a finer mesh, with the empty bands raised by HSE06's shift. Tauc's line is fitted where α is 30,000 to 200,000 per cm, and no gap is given where it ends well below the cells' lowest transitions. The index is at 633 nm, from ε∞ in a finite field, with that spectrum's dispersion.", "check_against_measurements": {"summary": "Against measurements on dense films and bulk glasses of oxides and oxynitrides, this method's mean error, and its root-mean-square error in a change, were: density 1% low and 5% (45 cases); Young's modulus 18% low and 21% (29 cases); index 1% high and 3% (34 cases); dielectric constant κ 3% low and 37% (76 cases); Tauc gap 13% low and 23% (31 cases, and 1 with no value). Over amorphous materials of all sorts, they were 1% high and 2% for 50 bond lengths, and 1% high and 13% for 53 coordination numbers. No formation energy or thermal conductivity was compared.", "properties": {"density": {"bar": "met", "least_change_taken_as_resolved": "12%"}, "Young's modulus": {"bar": "missed, with an error in a change of 21% (23% among films), against a bar of 11% and 64% for predicting no change", "least_change_taken_as_resolved": "26%"}, "refractive index": {"bar": "missed, with an error in a change of 4.1% among films, against a bar of 3.5% and 19% for predicting no change", "least_change_taken_as_resolved": "7%"}, "dielectric constant κ": {"bar": "missed, with an error in a change of 37% (45% among films), against a bar of 15% and 90% for predicting no change", "least_change_taken_as_resolved": "57%"}, "Tauc gap": {"bar": "missed, with an error in a change of 23%, against a bar of 9% and 39% for predicting no change", "least_change_taken_as_resolved": "26%"}, "mean bond length": {"bar": "missed, with an error in a change of 2.7% among films, against a bar of 2% and 22% for predicting no change", "least_change_taken_as_resolved": "4%"}, "mean coordination number": {"bar": "missed, with an error in a change of 13% (15% among films), against a bar of 10% and 69% for predicting no change", "least_change_taken_as_resolved": "17%"}}}, "atoms_in_the_cell": {"Ba": 2, "Nb": 19, "O": 71, "Ta": 3, "Ti": 7}, "density_g_per_cm3": 4.557, "youngs_modulus_gpa": 69.56, "mean_coordination": 5.581, "mean_bond_length_angstrom": 2.015, "formation_energy_ev_per_atom": -2.992, "bulk_modulus_gpa": 57.157, "shear_modulus_gpa": 26.812, "failures": [], "structure_from_the_learned_potential": {"cubic_cell_side_angstrom": 11.372, "positions_angstrom": {"Ba": [[9.104, 8.218, 8.736], [9.145, 0.361, 11.068]], "Nb": [[6.903, 3.562, 10.91], [11.348, 0.23, 7.74], [8.353, 3.915, 8.129], [1.703, 4.361, 11.159], [3.413, 3.9, 6.825], [2.125, 4.64, 3.389], [6.319, 9.465, 6.102], [9.96, 5.116, 0.558], [6.061, 9.139, 0.341], [6.505, 2.651, 5.782], [0.326, 8.15, 11.317], [0.751, 10.383, 4.972], [1.941, 8.117, 3.461], [6.131, 6.074, 7.962], [3.906, 0.062, 3.43], [2.842, 10.441, 0.303], [5.878, 4.669, 2.779], [8.687, 2.341, 2.627], [0.915, 1.426, 1.954]], "O": [[11.349, 1.735, 6.601], [6.343, 7.828, 7.467], [0.193, 9.034, 3.841], [7.421, 1.588, 4.123], [2.886, 7.787, 8.528], [6.452, 0.603, 6.31], [8.476, 2.882, 9.698], [11.299, 4.525, 10.623], [4.611, 5.369, 7.001], [5.115, 6.506, 9.466], [5.023, 2.702, 6.897], [10.713, 10.53, 6.15], [2.193, 8.893, 10.801], [4.14, 0.614, 8.596], [2.542, 10.048, 3.927], [11.309, 6.825, 7.123], [0.416, 9.681, 8.324], [2.651, 2.196, 7.497], [6.508, 11.091, 0.183], [0.997, 0.901, 9.256], [6.496, 4.269, 9.165], [9.627, 0.268, 8.41], [3.822, 7.787, 3.462], [2.601, 6.006, 10.759], [10.193, 4.227, 7.892], [0.271, 7.397, 9.655], [7.083, 4.356, 6.578], [10.552, 6.859, 0.891], [2.851, 1.212, 2.502], [6.673, 9.261, 2.211], [4.619, 9.936, 10.422], [2.8, 3.383, 9.927], [5.369, 10.019, 4.24], [1.907, 11.15, 6.593], [5.576, 2.209, 10.729], [8.459, 0.282, 2.276], [1.638, 8.611, 5.954], [6.206, 6.45, 2.879], [1.493, 4.959, 1.581], [1.414, 2.556, 0.585], [4.627, 10.057, 6.761], [1.077, 2.999, 3.296], [6.892, 0.482, 9.065], [7.753, 9.946, 7.327], [3.377, 0.746, 10.911], [7.765, 10.138, 4.827], [3.85, 4.686, 2.782], [5.517, 0.645, 2.671], [6.275, 7.849, 5.066], [3.93, 0.931, 5.099], [9.927, 4.063, 1.991], [8.092, 5.898, 8.25], [1.512, 8.063, 1.716], [10.519, 9.45, 11.095], [3.943, 10.098, 1.692], [7.401, 8.572, 10.717], [0.214, 4.278, 5.376], [5.618, 3.595, 4.422], [9.782, 2.506, 4.244], [1.583, 6.316, 4.04], [1.889, 4.808, 7.614], [10.461, 1.605, 1.757], [8.208, 2.262, 6.978], [0.541, 0.669, 4.02], [2.898, 3.885, 5.106], [5.844, 4.374, 0.9], [7.945, 2.47, 0.823], [4.742, 7.765, 0.351], [7.604, 3.913, 2.924], [1.21, 11.082, 1.042], [8.286, 5.141, 11.236]], "Ta": [[7.08, 11.123, 3.404], [1.249, 8.133, 7.71], [5.371, 0.415, 10.193]], "Ti": [[2.633, 1.691, 9.283], [3.655, 0.261, 6.775], [7.809, 0.412, 7.53], [0.013, 2.472, 4.888], [5.582, 8.168, 3.457], [3.683, 7.351, 10.217], [0.191, 5.025, 7.006]]}}, "structure_relaxed_by_dft": {"cubic_cell_side_angstrom": 11.389, "positions_angstrom": {"Ba": [[9.136, 8.223, 8.727], [9.141, 0.343, 11.083]], "Nb": [[6.914, 3.562, 10.939], [11.381, 0.228, 7.749], [8.333, 3.91, 8.149], [1.717, 4.375, 11.164], [3.385, 3.887, 6.859], [2.148, 4.647, 3.391], [6.315, 9.494, 6.12], [9.998, 5.107, 0.566], [6.084, 9.159, 0.341], [6.484, 2.639, 5.794], [0.342, 8.146, 11.33], [0.762, 10.427, 4.974], [1.948, 8.143, 3.479], [6.132, 6.087, 7.97], [3.924, 0.067, 3.43], [2.859, 10.441, 0.313], [5.899, 4.682, 2.803], [8.713, 2.35, 2.636], [0.923, 1.432, 1.951]], "O": [[11.377, 1.733, 6.607], [6.324, 7.839, 7.454], [0.211, 9.069, 3.849], [7.417, 1.6, 4.121], [2.903, 7.789, 8.531], [6.479, 0.583, 6.303], [8.439, 2.838, 9.701], [11.326, 4.523, 10.627], [4.581, 5.333, 7.064], [5.139, 6.533, 9.49], [4.997, 2.655, 6.914], [10.732, 10.566, 6.139], [2.213, 8.908, 10.803], [4.142, 0.609, 8.622], [2.554, 10.074, 3.942], [11.313, 6.83, 7.126], [0.427, 9.697, 8.302], [2.637, 2.171, 7.518], [6.512, 11.113, 0.191], [0.997, 0.891, 9.282], [6.514, 4.311, 9.208], [9.649, 0.256, 8.414], [3.831, 7.817, 3.482], [2.605, 6.027, 10.767], [10.174, 4.223, 7.926], [0.309, 7.409, 9.651], [7.043, 4.352, 6.614], [10.581, 6.857, 0.874], [2.859, 1.227, 2.522], [6.684, 9.284, 2.217], [4.624, 9.958, 10.446], [2.816, 3.386, 9.926], [5.382, 10.058, 4.246], [1.914, 11.174, 6.592], [5.585, 2.219, 10.724], [8.471, 0.294, 2.275], [1.647, 8.61, 5.957], [6.212, 6.467, 2.899], [1.511, 4.952, 1.568], [1.438, 2.562, 0.584], [4.634, 10.103, 6.771], [1.074, 3.018, 3.293], [6.896, 0.467, 9.07], [7.752, 9.961, 7.346], [3.387, 0.74, 10.935], [7.778, 10.132, 4.827], [3.868, 4.686, 2.787], [5.531, 0.652, 2.66], [6.279, 7.883, 5.07], [3.955, 0.936, 5.104], [9.945, 4.04, 2.003], [8.092, 5.914, 8.234], [1.534, 8.107, 1.724], [10.561, 9.449, 11.092], [3.961, 10.112, 1.711], [7.425, 8.609, 10.716], [0.174, 4.293, 5.391], [5.614, 3.611, 4.447], [9.794, 2.502, 4.259], [1.593, 6.319, 4.024], [1.838, 4.775, 7.64], [10.484, 1.599, 1.748], [8.195, 2.267, 6.987], [0.549, 0.695, 4.012], [2.862, 3.895, 5.134], [5.877, 4.375, 0.927], [7.96, 2.479, 0.832], [4.75, 7.796, 0.35], [7.621, 3.926, 2.942], [1.23, 11.104, 1.04], [8.334, 5.122, 11.235]], "Ta": [[7.094, 11.147, 3.419], [1.257, 8.127, 7.716], [5.376, 0.417, 10.205]], "Ti": [[2.636, 1.683, 9.323], [3.66, 0.299, 6.791], [7.832, 0.414, 7.545], [0.017, 2.499, 4.898], [5.593, 8.194, 3.458], [3.694, 7.372, 10.225], [0.151, 5.026, 7.032]]}}, "run_times": ["melt and quench on the learned potential PET-MAD-S 1.6 (with VASP's single points, to correct its pressure), 6 runs (98 to 102 atoms): 7,977 to 8,706 s each on 4 vCPUs (AMD EPYC, Intel Xeon).", "r²SCAN+rVV10 relaxation in VASP, 6 runs (98 to 102 atoms): 700 to 1,755 s each on 16 vCPUs (AMD EPYC, Intel Xeon).", "r²SCAN response to a field in VASP, 4 runs (98 to 102 atoms): 3,051 to 4,294 s each on 16 vCPUs (AMD EPYC, Intel Xeon).", "r²SCAN response to a field in VASP (again, by damped steps, as the Born charges had missed their sum rule), 3 runs (98 to 102 atoms): 3,084 to 6,692 s each on 16 vCPUs (AMD EPYC, Intel Xeon).", "r²SCAN+rVV10 force constants in VASP, 4 runs (98 to 102 atoms): 886 to 1,309 s each on 16 vCPUs (AMD EPYC, Intel Xeon).", "r²SCAN+rVV10 elastic constants in VASP, 4 runs (98 to 102 atoms): 1,253 to 4,883 s each on 16 vCPUs (AMD EPYC).", "HSE06 levels in VASP, 4 runs (98 to 102 atoms): 372 to 506 s each on 16 vCPUs (AMD EPYC, Intel Xeon).", "r²SCAN optical spectrum in VASP, 4 runs (98 to 102 atoms): 791 to 1,919 s each on 16 vCPUs (AMD EPYC, Intel Xeon).", "r²SCAN+rVV10 elastic constants in VASP, with no result, 2 runs: 1,712 to 2,892 s each on 16 vCPUs (AMD EPYC)."]}